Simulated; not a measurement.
{"formula": "TlNb2PS10", "space_group": "Pc", "property": "infrared spectrum", "method": {"name": "r²SCAN+rVV10, from the harmonic vibrations at Γ and the Born charges, with the response to a field in r²SCAN", "program": "dft", "known_error": "In our tests of r²SCAN on 200 measured infrared and Raman lines of 41 crystals, half of the frequencies were within 1.6% and nine in ten within 7%, soft ones worst, but no intensity was compared with a measurement."}, "notes": ["By symmetry, the optical modes are 40A′ + 41A″, seen in both Raman and infrared spectra.", "Only a few kinds of bond are examined in naming a mode's motion, so it may also stretch others.", "The lines are at their harmonic, transverse frequencies. Stability away from Γ wasn't calculated. Intensities are areas, averaged over directions and for a mole of the formula as it's written. A relative one has the largest as 100. Brackets give the direction of the field that is absorbed. Only the main shares of the kinetic energy are given.", "The values leave out spin–orbit coupling.", "The remaining notes are on the crystal's structure and ground state.", "The gap in r²SCAN+rVV10 is typically 20 to 30% too narrow, by our tests."], "caution": "The crystal's structure or ground state is in some doubt; see the notes after the results.", "values": {"infrared_active_lines": 81, "strongest_line_cm-1": 616, "its_intensity_km_per_mol": 423, "total_intensity_km_per_mol": 2072, "highest_polar_longitudinal_frequency_cm-1": 627, "lines": [{"frequency_cm-1": 21, "symmetry": "A″ (∥ b)", "relative_intensity": 1, "raman_active": true, "kinetic_energy": "Tl 58%, S 35%"}, {"frequency_cm-1": 29, "symmetry": "A′ (⊥ b)", "relative_intensity": 0, "raman_active": true, "kinetic_energy": "Tl 95%"}, {"frequency_cm-1": 30, "symmetry": "A″ (∥ b)", "relative_intensity": 0, "raman_active": true, "kinetic_energy": "Tl 93%"}, {"frequency_cm-1": 34, "symmetry": "A′ (⊥ b)", "relative_intensity": 2, "raman_active": true, "kinetic_energy": "Tl 69%, S 18%"}, {"frequency_cm-1": 38, "symmetry": "A″ (∥ b)", "relative_intensity": 2, "raman_active": true, "kinetic_energy": "Tl 68%, S 20%"}, {"frequency_cm-1": 38, "symmetry": "A′ (⊥ b)", "relative_intensity": 9, "raman_active": true, "kinetic_energy": "Tl 67%, S 20%"}, {"frequency_cm-1": 43, "symmetry": "A″ (∥ b)", "relative_intensity": 2, "raman_active": true, "kinetic_energy": "Tl 48%, S 47%"}, {"frequency_cm-1": 56, "symmetry": "A′ (⊥ b)", "relative_intensity": 1, "raman_active": true, "kinetic_energy": "S 72%, Nb 19%"}, {"frequency_cm-1": 66, "symmetry": "A′ (⊥ b)", "relative_intensity": 4, "raman_active": true, "kinetic_energy": "S 66%, Nb 19%"}, {"frequency_cm-1": 77, "symmetry": "A″ (∥ b)", "relative_intensity": 0, "raman_active": true, "kinetic_energy": "S 59%, Nb 38%"}, {"frequency_cm-1": 81, "symmetry": "A″ (∥ b)", "relative_intensity": 0, "raman_active": true, "kinetic_energy": "S 77%, Nb 20%", "motion": "shifts S₂ groups"}, {"frequency_cm-1": 85, "symmetry": "A′ (⊥ b)", "relative_intensity": 5, "raman_active": true, "kinetic_energy": "S 83%"}, {"frequency_cm-1": 91, "symmetry": "A′ (⊥ b)", "relative_intensity": 0, "raman_active": true, "kinetic_energy": "S 94%"}, {"frequency_cm-1": 101, "symmetry": "A″ (∥ b)", "relative_intensity": 0, "raman_active": true, "kinetic_energy": "S 88%"}, {"frequency_cm-1": 121, "symmetry": "A′ (⊥ b)", "relative_intensity": 6, "raman_active": true, "kinetic_energy": "S 90%"}, {"frequency_cm-1": 124, "symmetry": "A″ (∥ b)", "relative_intensity": 0, "raman_active": true, "kinetic_energy": "S 93%", "motion": "shifts S₂ groups"}, {"frequency_cm-1": 129, "symmetry": "A″ (∥ b)", "relative_intensity": 1, "raman_active": true, "kinetic_energy": "S 81%"}, {"frequency_cm-1": 131, "symmetry": "A″ (∥ b)", "relative_intensity": 0, "raman_active": true, "kinetic_energy": "S 77%"}, {"frequency_cm-1": 138, "symmetry": "A′ (⊥ b)", "relative_intensity": 2, "raman_active": true, "kinetic_energy": "S 72%, Nb 21%"}, {"frequency_cm-1": 139, "symmetry": "A″ (∥ b)", "relative_intensity": 0, "raman_active": true, "kinetic_energy": "S 73%, Nb 26%"}, {"frequency_cm-1": 142, "symmetry": "A′ (⊥ b)", "relative_intensity": 0, "raman_active": true, "kinetic_energy": "S 80%, Nb 19%"}, {"frequency_cm-1": 149, "symmetry": "A′ (⊥ b)", "relative_intensity": 2, "raman_active": true, "kinetic_energy": "S 79%, Nb 18%"}, {"frequency_cm-1": 151, "symmetry": "A″ (∥ b)", "relative_intensity": 0, "raman_active": true, "kinetic_energy": "S 66%, Nb 31%"}, {"frequency_cm-1": 155, "symmetry": "A″ (∥ b)", "relative_intensity": 0, "raman_active": true, "kinetic_energy": "S 75%, Nb 25%"}, {"frequency_cm-1": 158, "symmetry": "A′ (⊥ b)", "relative_intensity": 1, "raman_active": true, "kinetic_energy": "S 80%"}, {"frequency_cm-1": 171, "symmetry": "A″ (∥ b)", "relative_intensity": 0, "raman_active": true, "kinetic_energy": "S 82%"}, {"frequency_cm-1": 174, "symmetry": "A′ (⊥ b)", "relative_intensity": 1, "raman_active": true, "kinetic_energy": "S 73%, Nb 25%"}, {"frequency_cm-1": 190, "symmetry": "A′ (⊥ b)", "relative_intensity": 0, "raman_active": true, "kinetic_energy": "S 73%"}, {"frequency_cm-1": 195, "symmetry": "A″ (∥ b)", "relative_intensity": 0, "raman_active": true, "kinetic_energy": "S 76%, Nb 22%"}, {"frequency_cm-1": 202, "symmetry": "A″ (∥ b)", "relative_intensity": 0, "raman_active": true, "kinetic_energy": "S 63%, P 20%, Nb 17%"}, {"frequency_cm-1": 204, "symmetry": "A′ (⊥ b)", "relative_intensity": 1, "raman_active": true, "kinetic_energy": "S 85%"}, {"frequency_cm-1": 210, "symmetry": "A′ (⊥ b)", "relative_intensity": 0, "raman_active": true, "kinetic_energy": "S 86%"}, {"frequency_cm-1": 216, "symmetry": "A″ (∥ b)", "relative_intensity": 0, "raman_active": true, "kinetic_energy": "S 86%"}, {"frequency_cm-1": 224, "symmetry": "A′ (⊥ b)", "relative_intensity": 1, "raman_active": true, "kinetic_energy": "S 96%"}, {"frequency_cm-1": 226, "symmetry": "A″ (∥ b)", "relative_intensity": 0, "raman_active": true, "kinetic_energy": "S 87%", "motion": "bends PS₄ groups"}, {"frequency_cm-1": 227, "symmetry": "A″ (∥ b)", "relative_intensity": 5, "raman_active": true, "kinetic_energy": "S 94%", "motion": "shifts S₂ groups"}, {"frequency_cm-1": 237, "symmetry": "A′ (⊥ b)", "relative_intensity": 0, "raman_active": true, "kinetic_energy": "S 97%", "motion": "turns S₂ groups"}, {"frequency_cm-1": 242, "symmetry": "A″ (∥ b)", "relative_intensity": 0, "raman_active": true, "kinetic_energy": "S 94%", "motion": "turns S₂ groups"}, {"frequency_cm-1": 246, "symmetry": "A″ (∥ b)", "relative_intensity": 0, "raman_active": true, "kinetic_energy": "S 97%", "motion": "stretches Nb–S"}, {"frequency_cm-1": 254, "symmetry": "A′ (⊥ b)", "relative_intensity": 0, "raman_active": true, "kinetic_energy": "S 95%", "motion": "stretches Nb–S"}, {"frequency_cm-1": 256, "symmetry": "A″ (∥ b)", "relative_intensity": 0, "raman_active": true, "kinetic_energy": "S 93%"}, {"frequency_cm-1": 256, "symmetry": "A′ (⊥ b)", "relative_intensity": 2, "raman_active": true, "kinetic_energy": "S 79%"}, {"frequency_cm-1": 263, "symmetry": "A′ (⊥ b)", "relative_intensity": 4, "raman_active": true, "kinetic_energy": "S 90%", "motion": "bends PS₄ groups"}, {"frequency_cm-1": 265, "symmetry": "A′ (⊥ b)", "relative_intensity": 0, "raman_active": true, "kinetic_energy": "S 87%", "motion": "stretches Nb–S"}, {"frequency_cm-1": 271, "symmetry": "A″ (∥ b)", "relative_intensity": 0, "raman_active": true, "kinetic_energy": "S 95%", "motion": "turns S₂ groups"}, {"frequency_cm-1": 273, "symmetry": "A′ (⊥ b)", "relative_intensity": 3, "raman_active": true, "kinetic_energy": "S 89%", "motion": "turns S₂ groups"}, {"frequency_cm-1": 275, "symmetry": "A′ (⊥ b)", "relative_intensity": 4, "raman_active": true, "kinetic_energy": "S 90%"}, {"frequency_cm-1": 275, "symmetry": "A″ (∥ b)", "relative_intensity": 0, "raman_active": true, "kinetic_energy": "S 87%", "motion": "bends PS₄ groups"}, {"frequency_cm-1": 280, "symmetry": "A″ (∥ b)", "relative_intensity": 0, "raman_active": true, "kinetic_energy": "S 91%", "motion": "stretches Nb–S"}, {"frequency_cm-1": 287, "symmetry": "A′ (⊥ b)", "relative_intensity": 0, "raman_active": true, "kinetic_energy": "S 93%", "motion": "stretches Nb–S"}, {"frequency_cm-1": 288, "symmetry": "A″ (∥ b)", "relative_intensity": 2, "raman_active": true, "kinetic_energy": "S 91%", "motion": "stretches Nb–S"}, {"frequency_cm-1": 293, "symmetry": "A′ (⊥ b)", "relative_intensity": 42, "raman_active": true, "kinetic_energy": "S 85%", "motion": "stretches Nb–S"}, {"frequency_cm-1": 298, "symmetry": "A″ (∥ b)", "relative_intensity": 6, "raman_active": true, "kinetic_energy": "S 93%", "motion": "stretches Nb–S"}, {"frequency_cm-1": 301, "symmetry": "A″ (∥ b)", "relative_intensity": 17, "raman_active": true, "kinetic_energy": "S 93%", "motion": "stretches Nb–S"}, {"frequency_cm-1": 302, "symmetry": "A′ (⊥ b)", "relative_intensity": 4, "raman_active": true, "kinetic_energy": "S 88%", "motion": "stretches Nb–S"}, {"frequency_cm-1": 323, "symmetry": "A′ (⊥ b)", "relative_intensity": 1, "raman_active": true, "kinetic_energy": "S 56%, Nb 44%", "motion": "stretches Nb–S"}, {"frequency_cm-1": 324, "symmetry": "A″ (∥ b)", "relative_intensity": 0, "raman_active": true, "kinetic_energy": "S 63%, Nb 36%", "motion": "stretches Nb–S"}, {"frequency_cm-1": 324, "symmetry": "A′ (⊥ b)", "relative_intensity": 35, "raman_active": true, "kinetic_energy": "S 62%, Nb 38%", "motion": "stretches Nb–S"}, {"frequency_cm-1": 328, "symmetry": "A″ (∥ b)", "relative_intensity": 0, "raman_active": true, "kinetic_energy": "S 54%, Nb 45%", "motion": "stretches Nb–S"}, {"frequency_cm-1": 331, "symmetry": "A′ (⊥ b)", "relative_intensity": 1, "raman_active": true, "kinetic_energy": "Nb 55%, S 45%", "motion": "stretches Nb–S"}, {"frequency_cm-1": 333, "symmetry": "A″ (∥ b)", "relative_intensity": 6, "raman_active": true, "kinetic_energy": "Nb 58%, S 42%", "motion": "stretches Nb–S"}, {"frequency_cm-1": 341, "symmetry": "A′ (⊥ b)", "relative_intensity": 1, "raman_active": true, "kinetic_energy": "S 53%, Nb 47%", "motion": "stretches Nb–S"}, {"frequency_cm-1": 344, "symmetry": "A″ (∥ b)", "relative_intensity": 0, "raman_active": true, "kinetic_energy": "Nb 55%, S 45%", "motion": "stretches Nb–S"}, {"frequency_cm-1": 358, "symmetry": "A″ (∥ b)", "relative_intensity": 0, "raman_active": true, "kinetic_energy": "S 52%, Nb 48%", "motion": "stretches Nb–S"}, {"frequency_cm-1": 361, "symmetry": "A′ (⊥ b)", "relative_intensity": 0, "raman_active": true, "kinetic_energy": "S 68%, Nb 32%", "motion": "stretches Nb–S"}, {"frequency_cm-1": 364, "symmetry": "A″ (∥ b)", "relative_intensity": 9, "raman_active": true, "kinetic_energy": "S 68%, Nb 32%", "motion": "stretches Nb–S"}, {"frequency_cm-1": 368, "symmetry": "A′ (⊥ b)", "relative_intensity": 2, "raman_active": true, "kinetic_energy": "S 53%, Nb 46%", "motion": "stretches Nb–S"}, {"frequency_cm-1": 421, "symmetry": "A″ (∥ b)", "relative_intensity": 0, "raman_active": true, "kinetic_energy": "S 99%", "motion": "stretches P–S symmetrically"}, {"frequency_cm-1": 422, "symmetry": "A′ (⊥ b)", "relative_intensity": 0, "raman_active": true, "kinetic_energy": "S 99%", "motion": "stretches P–S symmetrically"}, {"frequency_cm-1": 525, "symmetry": "A″ (∥ b)", "relative_intensity": 18, "raman_active": true, "kinetic_energy": "S 61%, P 38%", "motion": "stretches P–S antisymmetrically"}, {"frequency_cm-1": 525, "symmetry": "A′ (⊥ b)", "relative_intensity": 11, "raman_active": true, "kinetic_energy": "S 71%, P 28%"}, {"frequency_cm-1": 531, "symmetry": "A″ (∥ b)", "relative_intensity": 2, "raman_active": true, "kinetic_energy": "S 78%, P 21%", "motion": "stretches S–S"}, {"frequency_cm-1": 532, "symmetry": "A′ (⊥ b)", "relative_intensity": 0, "raman_active": true, "kinetic_energy": "S 71%, P 28%"}, {"frequency_cm-1": 536, "symmetry": "A′ (⊥ b)", "relative_intensity": 72, "raman_active": true, "kinetic_energy": "P 61%, S 39%", "motion": "stretches P–S antisymmetrically"}, {"frequency_cm-1": 545, "symmetry": "A″ (∥ b)", "relative_intensity": 0, "raman_active": true, "kinetic_energy": "S 55%, P 44%", "motion": "stretches P–S antisymmetrically"}, {"frequency_cm-1": 547, "symmetry": "A″ (∥ b)", "relative_intensity": 1, "raman_active": true, "kinetic_energy": "S 83%, P 16%", "motion": "stretches S–S"}, {"frequency_cm-1": 548, "symmetry": "A′ (⊥ b)", "relative_intensity": 15, "raman_active": true, "kinetic_energy": "S 96%", "motion": "stretches S–S"}, {"frequency_cm-1": 570, "symmetry": "A″ (∥ b)", "relative_intensity": 0, "raman_active": true, "kinetic_energy": "S 99%", "motion": "stretches S–S"}, {"frequency_cm-1": 571, "symmetry": "A′ (⊥ b)", "relative_intensity": 5, "raman_active": true, "kinetic_energy": "S 99%", "motion": "stretches S–S"}, {"frequency_cm-1": 616, "symmetry": "A″ (∥ b)", "relative_intensity": 100, "raman_active": true, "kinetic_energy": "P 60%, S 40%", "motion": "stretches P–S antisymmetrically"}, {"frequency_cm-1": 620, "symmetry": "A′ (⊥ b)", "relative_intensity": 71, "raman_active": true, "kinetic_energy": "P 61%, S 39%", "motion": "stretches P–S antisymmetrically"}]}, "structure": {"cell": {"a": 6.944, "b": 7.347, "c": 13.055, "beta": 106.53}, "sites": [["Tl", "2a", 0, 0.0095, 0], ["Nb", "2a", 0.4167, 0.4352, 0.2424], ["Nb", "2a", 0.4248, 0.4442, 0.9528], ["P", "2a", 0.5773, 0.094, 0.122], ["S", "2a", 0.1552, 0.3632, 0.3316], ["S", "2a", 0.1549, 0.3722, 0.7881], ["S", "2a", 0.1594, 0.45, 0.0582], ["S", "2a", 0.3532, 0.3329, 0.5889], ["S", "2a", 0.373, 0.0908, 0.2097], ["S", "2a", 0.4356, 0.0876, 0.9605], ["S", "2a", 0.6792, 0.3493, 0.4142], ["S", "2a", 0.685, 0.3602, 0.1388], ["S", "2a", 0.6968, 0.3896, 0.8635], ["S", "2a", 0.7867, 0.0939, 0.672]], "relaxed_in": "r²SCAN+rVV10", "starting_structure": "a calculated one from the Materials Project"}, "ground_state": {"method": "r²SCAN+rVV10", "program": "dft", "energy_above_hull_meV_per_atom": 0, "magnetic_order": "none"}, "notes_on_the_results": {"notes": ["The Born charges, as means over directions and each element's atoms, are 2.03 for Tl, 1.45 for Nb, 2.60 for P and −0.75 for S. A line's dipole needn't follow from the mean Born charges, since their principal values run from 1.47 to 2.99 for Tl, from 0.47 to 2.91 for Nb, from 1.28 to 4.05 for P and from −2.62 to 0.78 for S.", "The remaining notes are on the crystal's structure and ground state.", "The crystal's strongest bonds, judged by their lengths, formed layers before its relaxation, and now form a three-dimensional network."]}, "run_times": {"this_property": ["r²SCAN+rVV10 finite-difference Γ-point phonons with their ground state (28 atoms, 36 k-points): 20 min on 16 vCPUs (Intel Xeon).", "r²SCAN DFPT permittivity and Born charges with their ground state (28 atoms, 36 k-points, further k-points of its own for the field's response): 85 s on 16 vCPUs (Intel Xeon).", "Together these used 5.8 vCPU-hours."]}}